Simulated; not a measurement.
{"formula": "In2Te2S", "space_group": "Imm2", "property": "Raman spectrum", "method": {"name": "harmonic modes at Γ, from force constants by displacements in r²SCAN+rVV10, and Born charges and Raman tensors by perturbation theory in r²SCAN, with Placzek's formula for a powder's areas at 532 nm and 300 K, off resonance", "program": "The DFT code, with our own scripts for the modes, their symmetries and their areas", "known_error": "In our tests on 40 insulators, half of 110 measured Raman lines were met within 1.4%, and nine in ten within 7%; the line of largest area was the one that is measured strongest in 8 of 10 crystals (whose spectra we took from memory), and no efficiency was set against a measured one."}, "notes": ["Strongest means of largest area. Widths aren't calculated, and a narrow line may stand taller.", "Only a few kinds of bond are examined in naming a mode's motion, so it may also stretch others.", "Stability away from Γ wasn't calculated.", "The values leave out spin–orbit coupling.", "The remaining notes are on the crystal's structure and ground state.", "The gap in r²SCAN+rVV10 is typically 20 to 30% too narrow, by our tests.", "With spin–orbit coupling a gap in r²SCAN+rVV10 is usually too narrow, so it needn't be nearer the real one than the gap without."], "caution": "Some of these results are doubtful; see the notes after them.", "structure": {"cell": {"a": 4.362, "b": 12.73, "c": 5.889}, "sites": [["In", "4d", 0, 0.1507, 0], ["Te", "4d", 0, 0.3532, 0.1906], ["S", "2a", 0, 0, 0.2505]], "relaxed_in": "r²SCAN+rVV10", "starting_structure": "a calculated one, made by putting other elements into a structure from the Materials Project or the Crystallography Open Database and relaxing it with the learned potential PET-OMat"}, "values": {"lines_allowed_by_symmetry": 12, "strongest_line_cm-1": 125, "strongest_line_percent_of_area": 43, "strongest_line_efficiency_1e-9_per_cm_per_sr": 12000, "total_efficiency_1e-9_per_cm_per_sr": 28000, "lines": [{"frequency_cm-1": 47, "symmetry": "A2", "area_percent_of_strongest": null, "kinetic_energy_and_motion": "In 61%, Te 39%; turns In₂S groups"}, {"frequency_cm-1": 63, "symmetry": "B1", "area_percent_of_strongest": 38, "kinetic_energy_and_motion": "S 92%; turns In₂S groups"}, {"frequency_cm-1": 65, "symmetry": "B2", "area_percent_of_strongest": 11, "kinetic_energy_and_motion": "Te 48%, In 48%"}, {"frequency_cm-1": 87, "symmetry": "A1", "area_percent_of_strongest": 50, "kinetic_energy_and_motion": "Te 54%, In 44%"}, {"frequency_cm-1": 125, "symmetry": "A1", "area_percent_of_strongest": 100, "kinetic_energy_and_motion": "Te 43%, In 42%, S 15%"}, {"frequency_cm-1": 141, "symmetry": "B1", "area_percent_of_strongest": 2, "kinetic_energy_and_motion": "Te 50%, In 49%; stretches In–Te"}, {"frequency_cm-1": 145, "symmetry": "A2", "area_percent_of_strongest": "<1", "kinetic_energy_and_motion": "Te 61%, In 39%; stretches In–Te"}, {"frequency_cm-1": 149, "symmetry": "B2", "area_percent_of_strongest": "<1", "kinetic_energy_and_motion": "Te 68%, In 28%; stretches In–Te"}, {"frequency_cm-1": 163, "symmetry": "B2", "area_percent_of_strongest": 2, "kinetic_energy_and_motion": "In 66%, Te 34%; stretches In–Te"}, {"frequency_cm-1": 164, "symmetry": "A1", "area_percent_of_strongest": 6, "kinetic_energy_and_motion": "Te 53%, In 47%; stretches In–Te"}, {"frequency_cm-1": 306, "symmetry": "A1", "area_percent_of_strongest": 22, "kinetic_energy_and_motion": "S 75%, In 24%; stretches In–S symmetrically"}, {"frequency_cm-1": 333, "symmetry": "B2", "area_percent_of_strongest": 2, "kinetic_energy_and_motion": "S 85%; stretches In–S antisymmetrically"}], "optical_modes_by_where_symmetry_allows_them": {"Raman": "2A2", "Raman and infrared": "4A1 + 2B1 + 4B2"}, "mean_electronic_permittivity": 7.79}, "ground_state": {"method": "r²SCAN+rVV10", "program": "dft", "energy_above_hull_meV_per_atom": 45, "magnetic_order": "none"}, "notes_on_the_results": {"notes": ["Its lines under 50 cm⁻¹ aren't counted among the strongest, in the shares or in the efficiencies. They lie close to the laser's own line, and their areas go nearly as the inverse square of an unsure frequency. As calculated, and in percent of the strongest line above 50 cm⁻¹, the area is 2 at 47 cm⁻¹.", "In the vibration at 125 cm⁻¹, with the largest move of an atom taken as 0.1 Å, the first-order changes of length include +0.05 Å for In–Te (2.81 to 2.84 Å long).", "With a least direct gap of only 1.46 eV in r²SCAN+rVV10, the Raman strengths are rough, and in our test a gap of 1.2 eV gave ZnO the wrong strongest line. They grow fast as a gap narrows, so any error in the gap shows in them, and a laser of 2.33 eV that is near the real gap, or above it, gives other strengths, by resonance.", "Polar modes are given at their transverse frequencies, with only the Raman area that is scattered within about 15 cm⁻¹ of those. Their longitudinal and oblique waves scatter at other frequencies, up to 359 cm⁻¹, and are left out of the lines, the total and the shares."]}, "run_times": {"this_property": ["r²SCAN+rVV10 finite-difference Γ-point phonons with their ground state (5 atoms, 144 k-points): 34 s on 16 vCPUs (AMD EPYC).", "r²SCAN DFPT permittivity and Born charges with their ground state (5 atoms, 144 k-points, 576-point k-mesh for the density and further k-points of its own for the field's response): 40 s on 16 vCPUs (AMD EPYC).", "r²SCAN DFPT Raman tensors and χ⁽²⁾ with their ground state (5 atoms, 72 k-points, 576-point k-mesh for the density and further k-points of its own for the field's response): 4.0 min on 16 vCPUs (AMD EPYC).", "Together these used 83 vCPU-minutes."]}}